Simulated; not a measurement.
{"formula": "C8H4ClNO2", "space_group": "Pna2_1", "property": "orbital make-up of the electronic states", "method": {"name": "r²SCAN+rVV10, with Löwdin's projections of the states", "program": "our DFT code", "known_error": "In our tests on 61 crystals, our DFT code and VASP agreed within 0.05 eV on a centre and 1 point on a share nine times in ten, but another choice of orbitals often changes a share by 10 to 60% of itself, and typically moves a centre by 0.1 eV, or by 0.3 for an early metal's d and 0.7 for a metal's p."}, "notes": ["Our DFT code projects the states on free atoms' orbitals, made orthogonal by Löwdin's method, and our own script averages over energy, so counts and shares are approximate.", "A shell's centre is the mean energy of the middle 80% of its filled states, over all its element's atoms, and its marks are the means around their 10% and 90% points. Its count includes its share of the bonds, so a formally empty shell has one too.", "What a shell has below the lowest energy that is counted, as in the 2s bands of N, O and F, is left out, so its count can be short.", "Energies are from the valence-band top, and states are counted down to −12 eV. A shell may have gaps between its marks, so its centre is a mean and needn't be a level. Weight in a distant band can pull a mark far out, and the centre too.", "The shares of the highest filled and the lowest empty state are means over any states that are degenerate with them. Those within 0.3 eV can differ, since a flatter band nearby can outweigh that state.", "The rest of the states lies in shells that aren't named, such as most elements' outer s, or in no orbital, as between the atoms."], "caution": "The crystal's structure or ground state is in some doubt; see the notes after the results.", "values": {"filled_shells": {"C 2p": {"electrons_per_atom": 2.5, "centre_eV": -5.21, "lower_mark_eV": -9.4, "upper_mark_eV": -1.1}, "H 1s": {"electrons_per_atom": 0.6, "centre_eV": -6.39, "lower_mark_eV": -9.9, "upper_mark_eV": -3.6}, "O 2p": {"electrons_per_atom": 4.6, "centre_eV": -3.82, "lower_mark_eV": -7.2, "upper_mark_eV": -0.5}, "N 2p": {"electrons_per_atom": 3.6, "centre_eV": -5.78, "lower_mark_eV": -9.9, "upper_mark_eV": -0.6}, "Cl 3p": {"electrons_per_atom": 5.1, "centre_eV": -3.22, "lower_mark_eV": -6.5, "upper_mark_eV": -1.5}}, "shares_within_0.3_eV_of_the_valence_band_top_percent": {"C 2p": 51, "O 2p": 19, "N 2p": 18, "Cl 3p": 10, "the rest": 2}, "shares_within_0.3_eV_of_the_conduction_band_bottom_percent": {"C 2p": 64, "O 2p": 30, "N 2p": 1, "the rest": 4}, "shares_of_the_highest_filled_state_percent": {"C 2p": 56, "N 2p": 21, "Cl 3p": 13, "O 2p": 9, "the rest": 1}, "shares_of_the_lowest_empty_state_percent": {"C 2p": 65, "O 2p": 30, "N 2p": 1, "the rest": 4}}, "structure": {"cell": {"a": 24.754, "b": 5.541, "c": 4.966}, "sites": [["C", "4a", 0.036, 0.1874, 0.0047], ["C", "4a", 0.0744, 0.9632, 1], ["C", "4a", 0.0957, 0.2308, 0.6609], ["C", "4a", 0.1113, 0.0104, 0.776], ["C", "4a", 0.1233, 0.3276, 0.444], ["C", "4a", 0.1542, 0.8784, 0.6737], ["C", "4a", 0.1667, 0.1957, 0.3416], ["C", "4a", 0.1811, -0.0262, 0.4523], ["H", "4a", 0.0329, 0.4881, 0.7441], ["H", "4a", 0.1116, 0.4978, 0.3537], ["H", "4a", 0.1663, 0.708, 0.7621], ["H", "4a", 0.1894, 0.2652, 0.1724], ["O", "4a", 0.0008, 0.2258, 0.1708], ["O", "4a", 0.0717, 0.7969, 0.1563], ["N", "4a", 0.0515, 0.3294, 0.7968], ["Cl", "4a", 0.233, 0.811, 0.3013]], "relaxed_in": "r²SCAN+rVV10", "starting_structure": "a measured one from the Crystallography Open Database"}, "ground_state": {"method": "r²SCAN+rVV10", "program": "our DFT code", "energy_above_hull_meV_per_atom": 297, "magnetic_order": "none"}, "notes_on_the_results": {"notes": ["The remaining notes are on the crystal's structure and ground state.", "The crystal's relaxation moved far from the starting structure.", "Its volume ends 7% smaller than in the measured structure from which it began. The calculation leaves out thermal and zero-point expansion.", "In our tests on crystals of molecules, so narrow a gap in r²SCAN+rVV10 was typically 25 to 40% narrower than HSE06's, which may itself be too narrow."]}, "run_times": {"this_property": ["Our DFT code, r²SCAN+rVV10 single point with density of states (64 atoms, 75 k-points, 330-point k-mesh for the density of states): 5.8 min on 16 vCPUs (Intel Xeon)."]}}